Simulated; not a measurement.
{"formula": "Hf4NiP", "space_group": "P4/mcc", "property": "surface energy and work function", "of": {"face": "(1 0 0)", "termination": "half a plane of P, with Hf at 1.04 Å beneath it as cut"}, "method": {"name": "r²SCAN on a slab", "program": "dft", "known_error": "In our r²SCAN tests, work functions were 0.2 eV too low on average and up to 0.7 (37 faces of 16 crystals), and five elements' mean surface energies within 21% of measurement; compounds' are untested."}, "notes": ["The surface stress is rough: in our test on one face of a metal, it went from 0.8 to 1.9 N/m with the mesh and the thickness.", "The cut leaves half of one plane on each side, and a face that ends in a whole plane can have very different values.", "The cut breaks 29.9 Hf–Hf (2.89 to 3.42 Å), 23.9 Hf–P (2.75 Å) and 6.0 P–P (2.63 Å) bonds per nm², for the two new faces together.", "The slab is bare and stoichiometric. A learned potential (PET-OMat) chose its cut and starting positions, from which r²SCAN relaxed it. A reconstruction may have been missed, and no other thickness was tried.", "The values leave out spin–orbit coupling."], "structure": {"cell": {"a": 6.378, "c": 5.25}, "sites": [["Hf", "8m", 0.1575, 0.3366, 0], ["Ni", "2a", 0, 0, 0.25], ["P", "2c", 0.5, 0.5, 0.25]], "relaxed_in": "r²SCAN", "starting_structure": "a calculated one from the Materials Project", "slab": {"atoms": 24, "thickness_A": 12.8, "surface_cell": {"a": 5.25, "b": 6.38, "gamma": 90.0}}}, "values": {"surface_energy_J_per_m2": 1.99, "work_function_eV": 3.99, "tensile_surface_stress_averaged_over_directions_N_per_m": -0.3, "outer_atoms_move_out_from_slab_middle_A": {"P": -0.26}}, "ground_state": {"method": "r²SCAN", "program": "dft", "energy_above_hull_meV_per_atom": 64, "magnetic_order": "none"}, "notes_on_the_results": {"notes": ["Another cut of this face gives 2.19 J/m², as the mean of its two sides."]}, "run_times": {"this_property": ["The learned potential PET-OMat, first guess at the structure, which DFT may not use (12 atoms): 13 s on 4 vCPUs (AMD EPYC).", "The learned potential PET-OMat, screening and relaxations of candidate slabs, 4 runs (at most 112 atoms): from 44 s (1 face) to 2.5 min (13 faces) on 16 vCPUs (AMD EPYC), summing to 5.1 min.", "r²SCAN relaxation in a fixed cell, 5 runs (cell with vacuum, 5 steps): from 32 s (24 atoms, 36 k-points) to 2.1 min (48 atoms, 18 k-points) on 16 vCPUs (AMD EPYC), summing to 5.8 min.", "r²SCAN single point, 9 runs: from 22 s (12 atoms, 1,053 k-points) to 2.9 min (48 atoms, 45 k-points, cell with vacuum) on 16 vCPUs, summing to 9.8 min.", "Together these used 5.5 vCPU-hours.", "These runs were for 5 cuts of its faces together."]}}